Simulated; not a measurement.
{"material": "Rh(111) on CaMoO₄(112) (scheelite structure)", "family": "metal films on oxides and halides", "design": {"metal": "Rh(111)", "substrate": "CaMoO4(112)"}, "interface": "Rh(111) on CaMoO₄(112) (scheelite structure)", "metal_structure": "fcc", "model": "A clean film on a clean face, at 0 K. It is strained to a common cell with at least six of its atoms to a layer, and never to a smaller one or a multiple of that, even where the two lattices match, so it usually meets the face at many different sites. The work of adhesion is the work to part them, or twice the metal's surface energy if that is less. The contact angle follows from it by the Young–Dupré equation.", "method": "r²SCAN+rVV10 with PAW at 450 eV, in the DFT code. The learned potential PET-MAD searched for the face's reconstruction and the film's placing, and DFT relaxed the lowest that it found, with the ceramic's lower half held and the film's outer layers rigid. There is no dipole correction. Each material's crystal and surface energy, and an insulator's band edges, were calculated once beforehand, and aren't among this design's timed runs.", "check_against_measurements": {"summary": "The work of adhesion was compared with published wetting, mostly read at second hand (Harding 1970, Ogino 1973, Li 1992, Gladkikh 2015, and others). Nearly all is of liquid drops, whose works were divided by 0.78, the median ratio of the liquids' measured tensions to the calculated surface energies. On 46 pairs, changes were 0.73 J/m² off, against 0.84 for predicting none, but changes of substrate alone were no better than predicting none, and Fe, Co and Ni on silica came out about 1 J/m² too low. So the least change is supported only for a change of metal. A single contact angle, fitted to all pairs, does better, at 0.60. Pairs that reacted in the laboratory were left out, though some are allowed here, such as Ti on MgO. The angle was not scored, and the height and the barrier are unchecked. Three pairs that were found later, on Y₂O₃ and BaTiO₃, were missed by 0.4 to 0.6 J/m², and leave those figures nearly as they are. Only 16 of the listed crystals were compared, so the rest are unchecked, as are films of Sb, Bi and compounds.", "properties": {"work of adhesion": {"bar": "missed, with an error in a change of 0.73 J/m² where at most 0.45 was allowed, and 73% of signs right where 80% were needed", "least_change_taken_as_resolved": "0.8 J/m²"}}, "failed": {"a work of adhesion's change between two substrates": "an error in a change of 0.68 J/m², against a bar of 0.45 and 0.60 for predicting no change"}}, "known_limit": "The work to part is the strained film's, while the metal's surface energy is the unstrained one. The contact angle, the cap on the work of adhesion and any interface energy therefore mix the two, and may be biased where the strain changes the film's area by over 5%, as it does in this cell. The size of that bias wasn't calculated.", "warnings": ["There is no Hubbard U, and no spin unless the metal is a magnet, so electrons that pass to the oxide's cations are poorly described."], "work_of_adhesion_J_per_m2": 0.92, "work_to_part_J_per_m2": 0.92, "work_to_part_before_sides_relax_J_per_m2": 1.17, "work_to_part_by_PET_MAD_J_per_m2": 0.56, "given_back_as_sides_relax_J_per_m2": {"film": 0.05, "ceramic": 0.2}, "contact_angle_degrees": 131, "metal_surface_energy_J_per_m2": 2.67, "ceramic_surface_energy_mean_of_both_faces_J_per_m2": 0.8, "first_layer_above_highest_ceramic_atom_angstrom": 1.54, "first_layer_to_nearest_ceramic_atom": {"Rh–O": {"least_angstrom": 1.92, "mean_angstrom": 2.72, "film_atoms": 15, "film_atoms_near_the_least": 6, "near_means_within_angstrom": 0.35}, "Rh–Ca": {"least_angstrom": 3.12, "mean_angstrom": 3.75, "film_atoms": 15, "film_atoms_near_the_least": 4, "near_means_within_angstrom": 0.35}, "Rh–Mo": {"least_angstrom": 3.31, "mean_angstrom": 3.87, "film_atoms": 15, "film_atoms_near_the_least": 7, "near_means_within_angstrom": 0.35}}, "in_the_top_angstrom_of_a_cell_of_the_bare_face": "2 O", "area_angstrom2": 99.2, "film_principal_strains": [0.0571, 0.0071], "angle_as_laid_between_film_shortest_in_plane_bond_and_face_shortest_repeat_degrees": 0.0, "k_mesh": [3, 3, 1], "electron_barrier_with_HSE06_edges_eV": 1.0, "ceramic_HSE06_gap_on_its_mesh_eV": 4.86, "barrier_range_over_the_middle_atoms_eV": 0.67, "barrier_definition": "The bulk's HSE06 conduction edge, lined up on the electrostatic potential at the slab's middle atoms, less the slab's r²SCAN+rVV10 Fermi level. The range is the span of those atoms' line-ups. That span is between single sites of a thin, relaxed slab, and isn't the mean's error. In 173 test designs the innermost atoms alone moved the mean by at most about 0.25 eV.", "bulk_HSE06_and_r2SCAN_edges_seconds_on_16_CPUs": 61, "crystals": ["CaMoO₄ is indexed in I41/a, with a = 5.202 Å, c = 11.306 Å, as DFT relaxed it. It started from the Crystallography Open Database's entry 1570754, which PET-MAD relaxed first."], "structure_relaxed_by_PET_MAD": {"cell_angstrom": [[-7.357, 6.744, 0.0], [-7.357, -6.744, 0.0], [0.0, 0.0, 28.487]], "elements": ["O", "O", "O", "O", "O", "O", "O", "O", "Ca", "Ca", "Ca", "Ca", "Mo", "Mo", "Mo", "Mo", "O", "O", "O", "O", "O", "O", "O", "O", "O", "O", "O", "O", "O", "O", "O", "O", "Ca", "Ca", "Ca", "Ca", "Mo", "Mo", "Mo", "Mo", "O", "O", "O", "O", "O", "O", "O", "O", "O", "O", "O", "O", "O", "O", "O", "O", "Ca", "Ca", "Ca", "Ca", "Mo", "Mo", "Mo", "Mo", "O", "O", "O", "O", "O", "O", "O", "O", "Rh", "Rh", "Rh", "Rh", "Rh", "Rh", "Rh", "Rh", "Rh", "Rh", "Rh", "Rh", "Rh", "Rh", "Rh", "Rh", "Rh", "Rh", "Rh", "Rh", "Rh", "Rh", "Rh", "Rh", "Rh", "Rh", "Rh", "Rh", "Rh", "Rh", "Rh", "Rh", "Rh", "Rh", "Rh", "Rh", "Rh", "Rh", "Rh", "Rh", "Rh", "Rh", "Rh", "Rh", "Rh", "Rh", "Rh", "Rh", "Rh", "Rh", "Rh", "Rh", "Rh", "Rh", "Rh", "Rh", "Rh", "Rh", "Rh", "Rh"], "positions_angstrom": [[-9.052, -0.825, 5.5], [-1.695, -0.825, 5.5], [-8.756, -4.53, 6.372], [-8.756, 2.214, 6.372], [-6.949, 4.402, 6.59], [-6.949, -2.342, 6.59], [-5.829, 1.802, 6.787], [-5.829, -4.943, 6.787], [-13.003, -0.516, 7.315], [-5.646, -0.516, 7.315], [-3.587, 2.626, 7.288], [-10.944, 2.626, 7.288], [-9.242, -0.638, 7.173], [-1.885, -0.638, 7.173], [-7.3, -3.962, 7.171], [-7.3, 2.782, 7.171], [-3.403, 0.334, 7.366], [-10.76, 0.334, 7.366], [-9.671, -2.236, 7.869], [-9.671, 4.508, 7.869], [-7.758, 0.045, 7.966], [-0.401, 0.045, 7.966], [-5.136, 4.104, 8.541], [-5.136, -2.64, 8.541], [-7.632, -3.972, 8.938], [-7.632, 2.772, 8.938], [-5.15, 0.11, 9.483], [-12.507, 0.11, 9.483], [-3.348, 2.328, 9.581], [-10.704, 2.328, 9.581], [-9.581, -0.264, 10.025], [-2.224, -0.264, 10.025], [-9.196, -2.646, 10.274], [-9.196, 4.098, 10.274], [-7.357, -6.019, 10.274], [-7.357, 0.726, 10.274], [-5.518, 4.098, 10.274], [-5.518, -2.646, 10.274], [-3.678, 0.726, 10.274], [-11.035, 0.726, 10.274], [-6.977, 5.085, 10.676], [-6.969, -1.654, 10.644], [-5.822, 2.513, 10.999], [-5.831, -4.237, 11.002], [-11.406, -2.049, 11.082], [-4.07, -2.031, 11.094], [-8.942, -4.719, 11.804], [-8.834, 2.108, 11.652], [-4.012, 0.742, 12.03], [-11.368, 0.71, 12.025], [-8.801, -1.993, 12.641], [-8.892, 4.803, 12.491], [-6.834, 0.352, 12.624], [-14.216, 0.317, 12.52], [-5.767, 4.442, 13.164], [-5.861, -2.324, 13.211], [-5.535, 2.166, 13.44], [-5.57, -4.646, 13.365], [-10.943, -1.349, 13.376], [-3.64, -1.412, 13.337], [-9.315, -4.766, 13.539], [-9.212, 2.105, 13.389], [-7.291, -1.25, 13.253], [-7.285, 5.415, 13.051], [-3.315, 3.1, 13.939], [-10.73, 3.008, 13.682], [-2.541, 0.44, 14.248], [-9.459, 0.447, 13.912], [-7.774, -4.417, 14.387], [-7.793, 2.777, 14.272], [-7.435, -0.99, 14.992], [-7.631, 5.733, 14.705], [-20.061, 1.792, 16.584], [-17.656, 0.448, 16.444], [-22.506, 5.847, 16.634], [-20.043, 4.508, 16.561], [-22.558, 0.458, 16.593], [-20.004, -0.895, 16.565], [-17.674, -2.271, 16.582], [-22.531, 3.101, 16.484], [-25.052, -0.886, 16.597], [-22.579, -2.245, 16.617], [-20.021, -3.59, 16.585], [-25.051, 1.803, 16.577], [-17.722, 3.174, 16.498], [-22.49, -4.882, 16.502], [-27.379, 0.457, 16.556], [-20.956, 3.154, 18.663], [-18.439, 1.794, 18.66], [-16.012, 0.475, 18.646], [-20.938, 5.851, 18.695], [-23.354, 1.791, 18.637], [-20.931, 0.453, 18.691], [-18.462, -0.867, 18.641], [-23.366, 4.49, 18.661], [-25.855, 0.458, 18.706], [-23.401, -0.895, 18.712], [-20.931, -2.245, 18.696], [-25.826, 3.152, 18.702], [-25.85, -2.248, 18.68], [-23.392, -3.58, 18.63], [-20.962, -4.942, 18.661], [-21.781, 4.501, 20.799], [-19.329, 3.152, 20.799], [-16.876, 1.804, 20.799], [-14.424, 0.455, 20.799], [-24.233, 3.152, 20.799], [-21.781, 1.804, 20.799], [-19.329, 0.455, 20.799], [-16.876, -0.894, 20.799], [-26.686, 1.804, 20.799], [-24.233, 0.455, 20.799], [-21.781, -0.894, 20.799], [-19.329, -2.243, 20.799], [-26.686, -0.894, 20.799], [-24.233, -2.243, 20.799], [-21.781, -3.592, 20.799], [-20.146, 1.804, 22.987], [-17.694, 0.455, 22.987], [-22.598, 5.85, 22.987], [-20.146, 4.501, 22.987], [-22.598, 0.455, 22.987], [-20.146, -0.894, 22.987], [-17.694, -2.243, 22.987], [-22.598, 3.152, 22.987], [-25.051, -0.894, 22.987], [-22.598, -2.243, 22.987], [-20.146, -3.592, 22.987], [-25.051, 1.804, 22.987], [-17.694, 3.152, 22.987], [-22.598, -4.941, 22.987], [-27.503, 0.455, 22.987]]}, "structure_relaxed_by_DFT": {"cell_angstrom": [[-7.357, 6.744, 0.0], [-7.357, -6.744, 0.0], [0.0, 0.0, 28.487]], "elements": ["O", "O", "O", "O", "O", "O", "O", "O", "Ca", "Ca", "Ca", "Ca", "Mo", "Mo", "Mo", "Mo", "O", "O", "O", "O", "O", "O", "O", "O", "O", "O", "O", "O", "O", "O", "O", "O", "Ca", "Ca", "Ca", "Ca", "Mo", "Mo", "Mo", "Mo", "O", "O", "O", "O", "O", "O", "O", "O", "O", "O", "O", "O", "O", "O", "O", "O", "Ca", "Ca", "Ca", "Ca", "Mo", "Mo", "Mo", "Mo", "O", "O", "O", "O", "O", "O", "O", "O", "Rh", "Rh", "Rh", "Rh", "Rh", "Rh", "Rh", "Rh", "Rh", "Rh", "Rh", "Rh", "Rh", "Rh", "Rh", "Rh", "Rh", "Rh", "Rh", "Rh", "Rh", "Rh", "Rh", "Rh", "Rh", "Rh", "Rh", "Rh", "Rh", "Rh", "Rh", "Rh", "Rh", "Rh", "Rh", "Rh", "Rh", "Rh", "Rh", "Rh", "Rh", "Rh", "Rh", "Rh", "Rh", "Rh", "Rh", "Rh", "Rh", "Rh", "Rh", "Rh", "Rh", "Rh", "Rh", "Rh", "Rh", "Rh", "Rh", "Rh"], "positions_angstrom": [[-9.052, -0.825, 5.5], [-1.695, -0.825, 5.5], [-8.756, -4.53, 6.372], [-8.756, 2.214, 6.372], [-6.949, 4.402, 6.59], [-6.949, -2.342, 6.59], [-5.829, 1.802, 6.787], [-5.829, -4.943, 6.787], [-13.003, -0.516, 7.315], [-5.646, -0.516, 7.315], [-3.587, 2.626, 7.288], [-10.944, 2.626, 7.288], [-9.242, -0.638, 7.173], [-1.885, -0.638, 7.173], [-7.3, -3.962, 7.171], [-7.3, 2.782, 7.171], [-3.403, 0.334, 7.366], [-10.76, 0.334, 7.366], [-9.671, -2.236, 7.869], [-9.671, 4.508, 7.869], [-7.758, 0.045, 7.966], [-0.401, 0.045, 7.966], [-5.136, 4.104, 8.541], [-5.136, -2.64, 8.541], [-7.632, -3.972, 8.938], [-7.632, 2.772, 8.938], [-5.15, 0.11, 9.483], [-12.507, 0.11, 9.483], [-3.348, 2.328, 9.581], [-10.704, 2.328, 9.581], [-9.581, -0.264, 10.025], [-2.224, -0.264, 10.025], [-9.196, -2.646, 10.274], [-9.196, 4.098, 10.274], [-7.357, -6.019, 10.274], [-7.357, 0.726, 10.274], [-5.518, 4.098, 10.274], [-5.518, -2.646, 10.274], [-3.678, 0.726, 10.274], [-11.035, 0.726, 10.274], [-6.984, 5.088, 10.636], [-6.978, -1.655, 10.6], [-5.814, 2.499, 10.952], [-5.816, -4.249, 10.965], [-11.4, -2.039, 11.055], [-4.075, -2.008, 11.077], [-8.942, -4.703, 11.738], [-8.831, 2.104, 11.578], [-4.014, 0.758, 12.018], [-11.369, 0.714, 12.013], [-8.809, -1.993, 12.599], [-8.908, 4.802, 12.451], [-6.811, 0.351, 12.562], [-14.223, 0.322, 12.49], [-5.758, 4.423, 13.07], [-5.871, -2.335, 13.136], [-5.534, 2.168, 13.426], [-5.577, -4.65, 13.374], [-10.933, -1.363, 13.373], [-3.634, -1.433, 13.359], [-9.3, -4.77, 13.489], [-9.206, 2.099, 13.324], [-7.289, -1.245, 13.198], [-7.282, 5.401, 12.994], [-3.289, 3.094, 13.956], [-10.728, 2.985, 13.637], [-2.514, 0.428, 14.183], [-9.417, 0.436, 13.839], [-7.758, -4.406, 14.333], [-7.784, 2.777, 14.197], [-7.378, -0.974, 14.948], [-7.601, 5.684, 14.654], [-20.066, 1.784, 16.516], [-17.616, 0.43, 16.385], [-22.493, 5.843, 16.557], [-20.055, 4.5, 16.506], [-22.567, 0.449, 16.52], [-19.985, -0.903, 16.5], [-17.663, -2.28, 16.521], [-22.547, 3.091, 16.408], [-25.05, -0.891, 16.522], [-22.595, -2.255, 16.528], [-20.026, -3.598, 16.522], [-25.041, 1.796, 16.514], [-17.718, 3.167, 16.402], [-22.49, -4.891, 16.43], [-27.384, 0.455, 16.496], [-20.954, 3.144, 18.597], [-18.449, 1.789, 18.597], [-16.016, 0.465, 18.585], [-20.935, 5.842, 18.634], [-23.366, 1.783, 18.587], [-20.938, 0.445, 18.627], [-18.46, -0.879, 18.591], [-23.359, 4.481, 18.6], [-25.843, 0.453, 18.649], [-23.387, -0.905, 18.647], [-20.943, -2.249, 18.63], [-25.823, 3.145, 18.653], [-25.833, -2.264, 18.615], [-23.399, -3.591, 18.576], [-20.957, -4.946, 18.597], [-21.78, 4.494, 20.716], [-19.328, 3.145, 20.716], [-16.876, 1.796, 20.716], [-14.424, 0.447, 20.716], [-24.233, 3.145, 20.716], [-21.78, 1.796, 20.716], [-19.328, 0.447, 20.716], [-16.876, -0.901, 20.716], [-26.685, 1.796, 20.716], [-24.233, 0.447, 20.716], [-21.78, -0.901, 20.716], [-19.328, -2.25, 20.716], [-26.685, -0.901, 20.716], [-24.233, -2.25, 20.716], [-21.78, -3.599, 20.716], [-20.146, 1.796, 22.903], [-17.693, 0.447, 22.903], [-22.598, 5.843, 22.903], [-20.146, 4.494, 22.903], [-22.598, 0.447, 22.903], [-20.146, -0.901, 22.903], [-17.693, -2.25, 22.903], [-22.598, 3.145, 22.903], [-25.05, -0.901, 22.903], [-22.598, -2.25, 22.903], [-20.146, -3.599, 22.903], [-25.05, 1.796, 22.903], [-17.693, 3.145, 22.903], [-22.598, -4.948, 22.903], [-27.502, 0.447, 22.903]]}, "run_times": ["search of a film's placings with PET-MAD (132 atoms): 177 s on 16 vCPUs (AMD EPYC).", "r²SCAN+rVV10 relaxation of a slab, 5 runs (60 to 132 atoms): 74 to 420 s each on 16 vCPUs (AMD EPYC, Intel Xeon).", "r²SCAN+rVV10 levels of a slab (132 atoms): 137 s on 16 vCPUs (AMD EPYC)."]}